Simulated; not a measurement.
{"formula": "BaMg2Pt2", "space_group": "I4/mmm", "property": "electric field gradients and quadrupole couplings", "method": {"name": "r²SCAN", "program": "dft", "known_error": "These runs use's own PAW data, which differ from the ground state's."}, "notes": ["The gradients are for atoms at rest. Vzz is the tensor's principal value of largest size. A coupling is the size of eQVzz/h, for the isotope's tabulated quadrupole moment Q (Stone, IAEA, INDC(NDS)-0833, 2021).", "Spin–orbit coupling is left out, which can move the gradients at and beside Pt. In our tests it moved some heavy elements' by next to nothing, and Bi's in Bi₂Se₃ by over half.", "We haven't compared a gradient at Pt with measurement, so the known error doesn't cover it."], "caution": "Some of these results are doubtful; see the notes after them.", "values": {"sites": {"Ba": {"Vzz_1e21_V_per_m2": 7.41, "asymmetry": 0.0, "isotope": "137Ba", "quadrupole_coupling_size_MHz": 42.3, "highest_NQR_line_MHz": 21.1}, "Mg": {"Vzz_1e21_V_per_m2": 0.67, "asymmetry": 0.0, "isotope": "25Mg", "quadrupole_coupling_size_MHz": 3.21, "highest_NQR_line_MHz": 0.962}, "Pt": {"Vzz_1e21_V_per_m2": -22.6, "asymmetry": 0.0, "Vzz_axis": "along c (towards a neighbouring Pt)"}}}, "structure": {"cell": {"a": 4.367, "c": 11.923}, "sites": [["Ba", "2a", 0, 0, 0], ["Mg", "4d", 0, 0.5, 0.25], ["Pt", "4e", 0, 0, 0.385]], "relaxed_in": "r²SCAN", "starting_structure": "a calculated one from the Open Quantum Materials Database"}, "ground_state": {"method": "r²SCAN", "program": "dft", "energy_above_hull_meV_per_atom": 0, "magnetic_order": "none"}, "notes_on_the_results": {"notes": ["By Löwdin's projections in the DFT code, Pt's d orbitals hold 9.38 electrons, and dxy + dx²−y² − (dxz + dyz)/2 − dz² is +0.05, with z along the axis of Vzz. These counts move charge from anions to cations, so they compare only between sites with like neighbours, and to about 0.03 electron. A positive imbalance makes Vzz more positive, but uneven p orbitals, which aren't counted, often outweigh it.", "The gradient at Pt is what is left of large parts that cancel.", "At Ba and Mg, a coarser mesh of k-points may change the gradient by up to a quarter, or by 0.04 × 10²¹ V/m² where it is small."]}, "run_times": {"this_property": ["r²SCAN single point with electric field gradients (5 atoms, 4,000 k-points): 94 s on 4 vCPUs (Intel Xeon).", "r²SCAN single point with electric field gradients on a coarser k-mesh as a check (5 atoms, 1,728 k-points): 42 s on 4 vCPUs (Intel Xeon).", "r²SCAN single point (5 atoms, 864 k-points): 14 s on 4 vCPUs (AMD EPYC).", "Together these used 10 vCPU-minutes."]}}